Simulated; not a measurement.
{"formula": "Sr3CrP3", "space_group": "Cmce", "property": "band gap", "method": {"name": "HSE06, without phonons or spin–orbit coupling", "program": "dft", "known_error": "In our tests on 44 magnetic insulators of 3d metals, HSE06 missed the measured gap, mostly an edge of absorption, by 0.7 eV on average, and was usually too wide."}, "notes": ["The least direct gap is taken within one spin.", "HSE06 can open a false gap in a magnetic chalcogenide, pnictide or intermetallic compound of V, Cr, Fe, Co or Ni that is really a metal, or make a real gap far too wide: in one of our tests three times the measured one.", "Coordinates of k are in the reciprocal axes of the conventional cell.", "The remaining notes are on the crystal's structure and ground state.", "r²SCAN puts the magnetic metals Cr, Fe and Co too low in energy beside many of their compounds, so one that has been made can seem unstable, most of all where that element is among its competing phases.", "r²SCAN+rVV10 can choose the wrong magnetic order, or give one to a crystal that really has none."], "caution": "The crystal's structure or ground state is in some doubt; see the notes after the results.", "values": {"band_gap_eV": 0.55, "gap_type": "indirect", "valence_top_at": "zone-boundary point k = (1, 0, 0)", "conduction_bottom_at": "zone-boundary point k = (0.5, 0.5, 0.5)", "least_direct_gap_eV": 0.74, "least_direct_gap_at": "zone-boundary point k = (1, 0, 0)"}, "structure": {"cell": {"a": 18.713, "b": 6.414, "c": 12.326}, "sites": [["Sr", "8f", 0, 0.1627, 0.1576], ["Sr", "16g", 0.1777, 0.1861, 0.8688], ["Cr", "8d", 0.4195, 0, 0], ["P", "8f", 0, 0.2099, 0.4038], ["P", "16g", 0.1567, 0.1935, 0.6177]], "relaxed_in": "r²SCAN+rVV10", "starting_structure": "a calculated one from the Alexandria database"}, "ground_state": {"method": "r²SCAN+rVV10", "program": "dft", "energy_above_hull_meV_per_atom": 23, "band_gap_eV": 0.28, "magnetic_order": "ferromagnetic"}, "notes_on_the_results": {"notes": ["Both edges belong to the majority spin.", "The remaining notes are on the crystal's structure and ground state.", "Calculated moments can open a gap as narrow as this crystal's in one that is really a metal, as r²SCAN's do in TaSe₂, though a real gap may also be wider."]}, "run_times": {"this_property": ["HSE06 single point with band energies, 4 runs (28 atoms, 12 k-points, spin-polarised): from 36 s (bands at 5 k-points) to 83 s (bands at 8 k-points) on 32 vCPUs, summing to 4.3 min.", "HSE06 single point (28 atoms, 12 k-points, spin-polarised): 43 s on 32 vCPUs (Intel Xeon).", "Together these used 2.7 vCPU-hours."]}}